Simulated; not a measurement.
{"formula": "Tl3Sc3PaS8", "space_group": "R-3m", "property": "refractive index and optical absorption", "method": {"name": "r²SCAN+rVV10 by independent particles, moved to HSE06's gap, without excitons, local fields, phonons or spin–orbit coupling", "program": "dft", "known_error": "In our test on PbTe, whose gap spin–orbit coupling nearly closes, this method falsely made it a solar cell of 28% efficiency."}, "notes": ["Spin–orbit coupling, which is left out, splits a partly filled f shell, and may change the gap and this spectrum markedly.", "The onsets share the error of HSE06's gap. We have no test on such magnets, and in our tests on four magnetic dioxides of actinides HSE06 missed the measured gap by 0.3 eV on average.", "The remaining notes are on the crystal's structure and ground state.", "Few compounds of Pa have been made, so a missing competing phase is likelier than usual.", "A partly filled 5f shell has several states in r²SCAN, and a calculation can end in one that is up to 0.1 eV per atom above the lowest, with another gap and another ranking of the magnetic orders.", "r²SCAN puts the filled 5f levels of protactinium too high and the empty ones too low, so the real gap may be much wider than r²SCAN's.", "The ground state's band edges weren't searched for again with spin–orbit coupling, so its gap with that may be too wide. The ground state's two gaps alone don't show whether spin–orbit coupling has inverted the bands.", "With spin–orbit coupling a gap in r²SCAN+rVV10 is usually too narrow, unless the bands are inverted, so it needn't be nearer the real one than the gap without.", "r²SCAN+rVV10 can choose the wrong magnetic order, or give one to a crystal that really has none."], "caution": "Some of these results are doubtful; see the notes after them.", "structure": {"cell": {"a": 7.637, "c": 22.379}, "sites": [["Tl", "9d", 0.5, 0, 0.5], ["Sc", "9e", 0.5, 0, 0], ["Pa", "3a", 0, 0, 0], ["S", "6c", 0, 0, 0.2709], ["S", "18h", 0.1602, 0.8398, 0.602]], "relaxed_in": "r²SCAN+rVV10", "starting_structure": "a calculated one from the Alexandria database"}, "values": {"refractive_index_at_long_wavelengths": 2.74, "electronic_permittivity": 7.52, "refractive_index_at_589_nm": 2.7, "refractive_index_at_589_nm_by_polarisation": {"across c": 2.68, "along c": 2.74}, "birefringence_at_long_wavelengths": 0.019, "birefringence_at_589_nm": 0.058, "abbe_number": null, "onset_of_direct_absorption_at_1_per_μm_eV": 0.98, "onset_above_band_gap_eV": 0.08, "onset_of_direct_absorption_at_10_per_μm_eV": 3.4, "direct_absorption_at_589_nm_per_μm": 0.99, "efficiency_of_an_ideal_solar_cell_0.5_μm_thick_by_direct_absorption_percent": 24.9}, "ground_state": {"method": "r²SCAN+rVV10", "program": "dft", "energy_above_hull_meV_per_atom": 38, "magnetic_order": "antiferromagnetic", "kind_of_order_is_decided_in_this_method": false}, "notes_on_the_results": {"notes": ["Spin–orbit coupling takes much of r²SCAN+rVV10's gap, so this spectrum, which lacks it, may be far from the real one.", "Every transition is moved up by 0.58 eV, which makes the least direct gap 0.93 eV, as in HSE06. The band gap in HSE06 is 0.90 eV, and without phonons nothing is absorbed between the two.", "The transition across r²SCAN+rVV10's least direct gap is forbidden or nearly so: its Kane energy 2|p|²/m is under 0.01 eV. The first transition at that point whose mean Kane energy is 1 eV or more lies 3.02 eV higher.", "Up to 8 eV, the mean ε₂, smoothed by 0.1 eV, has peaks of 3.0 at 1.2 eV, 0.50 at 2.7 eV and 11 at 5.4 eV.", "Light of 589 nm lies above the direct gap, so the index there is the real part of a complex one, which we haven't tested and which can change fast with the wavelength. The mean index rises by 0.3131 from 656 to 486 nm, for an Abbe number of 5.4, which doesn't count, since the crystal absorbs at or near those wavelengths.", "Sunlight (AM1.5G) offers 52.1 mA/cm² above the band gap of 0.90 eV, of which a film 500 nm thick on a mirror, with no reflection at its front, absorbs 44.1. With only the radiative loss of a perfect absorber with that gap, a film's efficiency would be 24.9%. That is as uncertain as the absorption near the edge.", "The shift exceeds the gap that it corrects, so the strength of the absorption near the edge is uncertain. Where that absorption is strong, the index is uncertain too, even at long wavelengths. In a magnet one shift for all transitions is crude, and those within an ion's own shell, which colour many such crystals, are missing. With Tl and Pa, spin–orbit coupling could lower the edge by anything from almost nothing to about 1.2 eV, and no value from this spectrum is corrected for that. If p, d or f levels of Tl and Pa form a band edge, spin–orbit coupling mixes them, which can brighten a weak or forbidden transition, though not one that parity forbids. r²SCAN+rVV10 misplaces the f levels of Pa, so the transitions from or to them are unreliable.", "The order of its spins splits polarisations that the given structure makes alike, so the spread of the onsets is unsure, and the birefringence may owe something to that order.", "The remaining notes are on the crystal's structure and ground state.", "The ground state's moments on protactinium are the spins alone, without the orbital moments that spin–orbit coupling brings. The real moments on protactinium, and their order, may be quite different, or they may vanish.", "The magnetic order is undecided, since the states that were compared may fill their orbitals differently."]}, "run_times": {"this_property": ["HSE06 single point with band energies, 3 runs (30 atoms, 12 k-points, spin-polarised): from 18 min to 32 min (both of those: bands at 6 k-points) on 32 vCPUs (Intel Xeon), summing to 81 min.", "PBEsol+U single point, 2 runs (30 atoms, 6 k-points, spin-polarised): 22 s to 5.5 min each on 4 vCPUs (Intel Xeon).", "PBEsol+U search for the lowest filling of the orbitals (30 atoms, 6 k-points, spin-polarised, light settings): 4.9 min on 4 vCPUs (Intel Xeon).", "r²SCAN+rVV10 single point with independent-particle optics, 2 runs (30 atoms, 60 k-points, spin-polarised): 2.9 min (1 k-point for the optics, 92 empty bands) and 75 min (191 empty bands, k·p interpolation between the k-points) on 16 vCPUs (Intel Xeon).", "Together these used 65 vCPU-hours."]}}